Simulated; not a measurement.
{"series": "Added F atoms in amorphous In–Ga oxide (In:Ga = 2:1)", "what_changes": "the site", "about": "These values are gathered from the members' own records, and the series may have further members that aren't given here. A pair of members is compared in the methods that have both. The methods disagree on it if two put it in opposite orders, each by more than any stated margin, and it's otherwise too close to tell if one is within that margin. Signs are counted likewise. A percentage is null where the mean size is within the margin. Agreement between methods doesn't show that they're right.", "quantities": [{"quantity": "the formation energy at charge −1, in eV", "methods_and_checks": ["Plane-wave PAW DFT in our DFT code, in periodic amorphous cells of about 72 metal atoms that a learned potential quenched and r²SCAN relaxed. r²SCAN found the structures, and the hybrids are single points there. DD-PBE0 has 1/ε∞ of exact exchange, and HISS is a double range-separated hybrid. Each site is an O that was chosen at random, apart from its cell's others. \"HSE06, relaxed\" is no single point, but has each structure converged again in HSE06. At each charge DFT relaxed starting structures about the site. Where a first round of those gave a form of the wanted sort, with an even number of electrons, a learned potential proposed more. The lowest form of that sort was taken, which needn't be the lowest in the cell. Where hops were searched, it then settled, step by step, into any lower minimum that it reaches with its charge kept, either over less than 0.2 eV or, if that minimum is no hop away, by a way no higher than its lowest hop. The film wasn't annealed about it. Only the ion F⁻ was searched, between the film's atoms or in the place of an O that it pushes out. The first starts lay within about 3.5 Å of the chosen O, and were followed wherever they relaxed to. A formation energy has the Fermi level at the same method's conduction edge, counts F from ½F₂ at rest, and has Kumagai and Oba's correction for a charge's images. A site that has no such form, as one that traps nothing, has no value. At 30 sites of ten such defects in three compositions, r²SCAN's search was repeated with up to twice the starts and other random shakes. Of their 55 forms, 51 kept their energy within 0.05 eV. The other four differed by 0.3 to 0.5 eV (20 to 35% of r²SCAN's mean gap), two each way, so a search can miss a lower form. In cells four times as large, relaxed again in r²SCAN at the lower cutoff and with no new search, 55 formation energies moved by 0.13 eV, and 39 levels by 0.12 (root mean squares; both about 9% of that gap). Those of charged added O, of two holes and of two trapped electrons moved by up to 0.5. At the same structures, 16 r²SCAN levels differed in VASP by 0.04 eV, and 47 formation energies by 0.08 (root mean squares; 3 and 6% of that gap). No energy or level of this defect in an amorphous film was compared with a measurement, so those and their trends with composition are unchecked. In crystals, the enthalpies of making ZnF₂ and GaF₃ from their metals' oxides and F₂, with O₂ given off, were compared with measured ones, at 298 K and with r²SCAN's harmonic modes. HSE06's were 2.5% off (0.05 eV for each F; a root mean square), within our bar of 0.2 eV, r²SCAN's and DD-PBE0's 3%, and HISS's 6%. HSE06's gap of amorphous InGaZnO₄ is 21% under measured ones, and DD-PBE0's and HISS's are 8 to 9% over."], "members": [{"member": "cell 1, site 125", "note": "Its own metals are In2Ga.", "r²SCAN": -2.81, "HSE06": -2.7, "DD-PBE0": -3.06, "HISS": -3.33, "HSE06, relaxed": -2.73}, {"member": "cell 1, site 134", "note": "Its own metals are In3.", "r²SCAN": -2.9, "HSE06": -2.87, "DD-PBE0": -3.24, "HISS": -3.63, "HSE06, relaxed": -2.89}, {"member": "cell 2, site 101", "note": "Its own metals are In2Ga.", "r²SCAN": -2.22, "HSE06": -1.99, "DD-PBE0": -2.35, "HISS": -2.49, "HSE06, relaxed": -2.0}, {"member": "cell 2, site 149", "note": "Its own metals are In3.", "r²SCAN": -2.89, "HSE06": -2.77, "DD-PBE0": -3.14, "HISS": -3.49, "HSE06, relaxed": -2.8}, {"member": "cell 3, site 124", "note": "Its own metals are In2Ga.", "r²SCAN": -2.68, "HSE06": -2.55, "DD-PBE0": -2.92, "HISS": -3.24, "HSE06, relaxed": -2.58}, {"member": "cell 3, site 81", "note": "Its own metals are In2Ga.", "r²SCAN": -2.69, "HSE06": -2.58, "DD-PBE0": -2.95, "HISS": -3.25, "HSE06, relaxed": -2.63}, {"member": "cell 4, site 80", "note": "Its own metals are In3.", "r²SCAN": -3.18, "HSE06": -3.15, "DD-PBE0": -3.52, "HISS": -3.84, "HSE06, relaxed": -3.17}, {"member": "cell 4, site 85", "note": "Its own metals are In2Ga.", "r²SCAN": -3.24, "HSE06": -3.31, "DD-PBE0": -3.68, "HISS": -4.16, "HSE06, relaxed": -3.38}, {"member": "cell 5, site 160", "note": "Its own metals are In3.", "r²SCAN": -2.96, "HSE06": -3.01, "DD-PBE0": -3.38, "HISS": -3.86, "HSE06, relaxed": -2.92}, {"member": "cell 5, site 170", "note": "Its own metals are InGa.", "r²SCAN": -2.89, "HSE06": -2.9, "DD-PBE0": -3.28, "HISS": -3.73, "HSE06, relaxed": -2.83}, {"member": "cell 6, site 137", "note": "Its own metals are InGa.", "r²SCAN": -2.91, "HSE06": -2.81, "DD-PBE0": -3.17, "HISS": -3.48, "HSE06, relaxed": -2.84}, {"member": "cell 6, site 78", "note": "Its own metals are InGa.", "r²SCAN": -2.91, "HSE06": -2.81, "DD-PBE0": -3.17, "HISS": -3.48, "HSE06, relaxed": -2.84}, {"member": "cell 7, site 137", "note": "Its own metals are InGa.", "r²SCAN": -2.53, "HSE06": -2.29, "DD-PBE0": -2.63, "HISS": -2.66, "HSE06, relaxed": -2.44}, {"member": "cell 7, site 164", "note": "Its own metals are InGa. A form of it settled lower while its hops were searched.", "r²SCAN": -3.01, "HSE06": -2.89, "DD-PBE0": -3.25, "HISS": -3.52, "HSE06, relaxed": -2.93}, {"member": "cell 8, site 142", "note": "Its own metals are In3. Its defect led to a lower form of the cell. A form of it settled lower while its hops were searched.", "r²SCAN": -3.05, "HSE06": -2.8, "DD-PBE0": -3.15, "HISS": -3.33, "HSE06, relaxed": -2.79}, {"member": "cell 8, site 99", "note": "Its own metals are In2Ga.", "r²SCAN": -2.92, "HSE06": -2.85, "DD-PBE0": -3.22, "HISS": -3.6, "HSE06, relaxed": -2.89}], "agreement": {"margin": 0.05, "all methods": {"on_each_member's_sign": {"agree": 16, "disagree": 0}, "on_each_pair's_order": {"agree": 83, "disagree": 12, "too_close_to_tell": 25}}, "HSE06 against r²SCAN": {"on_each_member's_sign": {"agree": 16, "disagree": 0}, "on_each_pair's_order": {"agree": 89, "disagree": 3, "too_close_to_tell": 28}, "mean_difference": 0.0944, "mean_absolute_difference_as_percent_of_the_mean_size": 3.9, "mean_absolute_difference_in_changes_between_members_as_percent_of_their_mean_size": 40.8}, "DD-PBE0 against r²SCAN": {"on_each_member's_sign": {"agree": 16, "disagree": 0}, "on_each_pair's_order": {"agree": 89, "disagree": 4, "too_close_to_tell": 27}, "mean_difference": -0.27, "mean_absolute_difference_as_percent_of_the_mean_size": 9.4, "mean_absolute_difference_in_changes_between_members_as_percent_of_their_mean_size": 43.8}, "HISS against r²SCAN": {"on_each_member's_sign": {"agree": 16, "disagree": 0}, "on_each_pair's_order": {"agree": 84, "disagree": 10, "too_close_to_tell": 26}, "mean_difference": -0.581, "mean_absolute_difference_as_percent_of_the_mean_size": 20.3, "mean_absolute_difference_in_changes_between_members_as_percent_of_their_mean_size": 93.6}, "HSE06, relaxed against r²SCAN": {"on_each_member's_sign": {"agree": 16, "disagree": 0}, "on_each_pair's_order": {"agree": 89, "disagree": 3, "too_close_to_tell": 28}, "mean_difference": 0.0706, "mean_absolute_difference_as_percent_of_the_mean_size": 3.1, "mean_absolute_difference_in_changes_between_members_as_percent_of_their_mean_size": 33.7}}}, {"quantity": "the barrier of the lowest hop found at charge −1 (F moves to another place), in eV", "methods_and_checks": ["Plane-wave PAW DFT in our DFT code, in periodic amorphous cells of about 72 metal atoms that a learned potential quenched and r²SCAN relaxed. r²SCAN found the structures, and the hybrids are single points there. DD-PBE0 has 1/ε∞ of exact exchange, and HISS is a double range-separated hybrid. Each site is an O that was chosen at random, apart from its cell's others. \"HSE06, relaxed\" is no single point, but has each structure converged again in HSE06. At each charge DFT relaxed starting structures about the site. Where a first round of those gave a form of the wanted sort, with an even number of electrons, a learned potential proposed more. The lowest form of that sort was taken, which needn't be the lowest in the cell. Where hops were searched, it then settled, step by step, into any lower minimum that it reaches with its charge kept, either over less than 0.2 eV or, if that minimum is no hop away, by a way no higher than its lowest hop. The film wasn't annealed about it. Only the ion F⁻ was searched, between the film's atoms or in the place of an O that it pushes out. The first starts lay within about 3.5 Å of the chosen O, and were followed wherever they relaxed to. A hop moves the defect by over 1.5 Å, or changes which anions are bonded to each other. It keeps its charge all the way, and in r²SCAN has a barrier back of at least 0.15 eV. Ways on which the charge leaves for a band weren't aimed at, and don't count. A move of under 2.5 Å counts only if the ion both loses a metal and gains one. Changing places with an O was hardly searched. A hop may only cross the void that it's in, and leaving that can take several times as much, so the lowest doesn't show how mobile it is. A hop's barrier is r²SCAN's highest saddle over the start, with no zero-point energy or correction for images. Where it has several, those within 0.1 eV of that one were tested too, and some lower ones, as where its prefactor is large. Its rate adds the waiting time over any of them that lengthens the wait by a quarter or more in some method. An untested one may still be the slowest. A rate is along that one way, and counts no time in any minimum but the start. A hop's end may fall further. A single hop may be undone, so these aren't the activation energies of diffusion. A hop is a site's lowest of its sort in r²SCAN, even where the defect would sooner ionise. A site has no value where none of that sort was converged, and may have none where its search suggests a lower one, so those that have one needn't be typical. Nor has it one in a method in which the hop is shallow, with a filled level at its start or a counted saddle over the conduction edge or within 0.3 eV of it. Of a site's hops that end with the same sort of bonds among anions, only the lowest counts, and none does where a lower way was left unjoined. At 14 sites of seven such defects in two compositions, r²SCAN's search was repeated with about twice the starts and paths. Two, of F and Cl in an O's place, found lower starts and hadn't ended. Of the others' 14 lowest barriers, eight stayed within 0.05 eV, and six fell, by 3 to 23%, so a lower hop is often missed. Converged again in cells four times as large, in r²SCAN at the lower cutoff, 13 barriers moved by 0.06 eV (root mean square; 4% of their mean), and one of them by about 20%. Another, which moves 26 atoms, didn't converge there. At the same structures, 94 r²SCAN barriers, none of them O₂'s, differed in VASP by 0.05 eV (root mean square; 4% of their mean), and the oxide ion's by 9%. Against the RPA at the same structures, 131 barriers of F, Cl, N₂ and the oxide ion differed by 8% in r²SCAN, 4% in HSE06, 5% in DD-PBE0 and 14% in HISS (root mean squares, over their mean of 1.3 eV). These defects' prefactors weren't tested, and nor was the harmonic approximation. We know of no measured barrier or rate that is surely this defect's, so these values are unchecked."], "members": [{"member": "cell 1, site 125", "note": "Its own metals are In2Ga.", "r²SCAN": 1.43, "HSE06": 1.53, "DD-PBE0": 1.53, "HISS": 1.62, "HSE06, relaxed": 1.53}, {"member": "cell 1, site 134", "note": "Its own metals are In3.", "r²SCAN": 0.87, "HSE06": 0.87, "DD-PBE0": 0.86, "HISS": 0.85, "HSE06, relaxed": 0.86}, {"member": "cell 2, site 101", "note": "Its own metals are In2Ga.", "r²SCAN": 0.75, "HSE06": 0.68, "DD-PBE0": 0.68, "HISS": 0.65, "HSE06, relaxed": 0.67}, {"member": "cell 2, site 149", "note": "Its own metals are In3.", "r²SCAN": 0.99, "HSE06": 0.81, "DD-PBE0": 0.81, "HISS": 0.65, "HSE06, relaxed": 0.78}, {"member": "cell 3, site 124", "note": "Its own metals are In2Ga.", "r²SCAN": 1.06, "HSE06": 0.94, "DD-PBE0": 0.94, "HISS": 0.89, "HSE06, relaxed": 0.94}, {"member": "cell 3, site 81", "note": "Its own metals are In2Ga.", "r²SCAN": 1.16, "HSE06": 1.17, "DD-PBE0": 1.18, "HISS": 1.32, "HSE06, relaxed": 1.16}, {"member": "cell 4, site 80", "note": "Its own metals are In3.", "r²SCAN": 1.35, "HSE06": 1.33, "DD-PBE0": 1.33, "HISS": 1.38, "HSE06, relaxed": 1.33}, {"member": "cell 4, site 85", "note": "Its own metals are In2Ga.", "r²SCAN": 1.51, "HSE06": 1.8, "DD-PBE0": 1.82, "HISS": 2.11, "HSE06, relaxed": 1.84}, {"member": "cell 5, site 160", "note": "Its own metals are In3.", "r²SCAN": 0.8, "HSE06": 0.93, "DD-PBE0": 0.95, "HISS": 1.2, "HSE06, relaxed": 0.93}, {"member": "cell 5, site 170", "note": "Its own metals are InGa.", "r²SCAN": 0.4, "HSE06": 0.47, "DD-PBE0": 0.48, "HISS": 0.63, "HSE06, relaxed": 0.49}, {"member": "cell 6, site 137", "note": "Its own metals are InGa.", "r²SCAN": 0.37, "HSE06": 0.4, "DD-PBE0": 0.4, "HISS": 0.46, "HSE06, relaxed": 0.4}, {"member": "cell 6, site 78", "note": "Its own metals are InGa. This hop was found by the search from another site of its cell, which reached the same start.", "r²SCAN": 0.37, "HSE06": 0.4, "DD-PBE0": 0.4, "HISS": 0.46, "HSE06, relaxed": 0.4}, {"member": "cell 7, site 137", "note": "Its own metals are InGa.", "r²SCAN": 0.44, "HSE06": 0.35, "DD-PBE0": 0.33, "HISS": 0.15}, {"member": "cell 7, site 164", "note": "Its own metals are InGa. It starts from a lower form than the first search's, into which it settled.", "r²SCAN": 0.29, "HSE06": 0.1, "DD-PBE0": 0.09, "HSE06, relaxed": 0.13}, {"member": "cell 8, site 142", "note": "Its own metals are In3. Its defect led to a lower form of the cell. It starts from a lower form than the first search's, into which it settled.", "r²SCAN": 2.26, "HSE06": 2.3, "DD-PBE0": 2.31, "HISS": 2.41, "HSE06, relaxed": 2.27}, {"member": "cell 8, site 99", "note": "Its own metals are In2Ga.", "r²SCAN": 1.92, "HSE06": 1.87, "DD-PBE0": 1.87, "HISS": 1.87, "HSE06, relaxed": 1.85}]}]}